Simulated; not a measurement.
{"formula": "Ba3SrN2F2", "space_group": "Cm", "property": "relaxed structure and formation energy", "method": {"name": "r²SCAN", "program": "dft", "known_error": "On compounds other than oxides and halides in our tests, it missed measured formation enthalpies by 0.06 eV per atom and volumes by 1.6% on average. Its competing phases and elements may have used any of our builds. Put on one zero, their energies agreed within 0.13 meV per atom in nine of ten, but about one magnetic run in fifty ended in another state."}, "notes": ["A learned potential took the relaxation's first steps, and DFT finished it. No distortion of lower symmetry was looked for, except any that an order of spins or orbitals brings, so the crystal may be unstable against one.", "The hull is built from a list of measured and predicted phases of these elements, in the same method. Most of those were relaxed by a learned potential and then loosely by DFT, which in a few left the potential's cell as it was.", "A label such as Ba1 counts that element's sites, in the structure's order.", "The formation energy is relative to bcc Ba, fcc Sr (ferromagnetic in r²SCAN, unlike the real metal; the moments lower that metal by about 8 meV per Sr atom), N₂ molecules and F₂ molecules.", "Our list of phases has no other structure of this formula, so none was compared.", "The gap in r²SCAN is typically 20 to 30% too narrow, by our tests."], "structure": {"cell": {"a": 13.252, "b": 3.918, "c": 6.832, "beta": 99.78}, "sites": [["Ba", "2a", 0, 0, 0], ["Ba", "2a", 0.2276, 0, 0.7363], ["Ba", "2a", 0.4973, 0, 0.4917], ["Sr", "2a", 0.7211, 0, 0.2358], ["N", "2a", 0.1115, 0, 0.3585], ["N", "2a", 0.6103, 0, 0.8665], ["F", "2a", 0.3428, 0, 0.1334], ["F", "2a", 0.8486, 0, 0.5698]], "relaxed_in": "r²SCAN", "before_relaxation": {"source": "a calculated one, made by putting other elements into a structure from the Materials Project or the Crystallography Open Database and relaxing it with the learned potential PET-OMat", "space_group": "Cm", "cell": {"a": 13.528, "b": 3.961, "c": 6.906, "beta": 99.89}, "sites": [["Ba", "2a", 0, 0, 0], ["Ba", "2a", 0.2247, 0, 0.7374], ["Ba", "2a", 0.497, 0, 0.4914], ["Sr", "2a", 0.7183, 0, 0.236], ["N", "2a", 0.1101, 0, 0.3582], ["N", "2a", 0.6099, 0, 0.8681], ["F", "2a", 0.341, 0, 0.131], ["F", "2a", 0.8471, 0, 0.5717]]}}, "values": {"formation_energy_eV_per_atom": -1.988, "energy_above_hull_meV_per_atom": 3, "cohesive_energy_eV_per_atom": 4.39, "band_gap_eV": 1.47, "gap_is_direct": true, "least_direct_gap_eV": 1.47, "density_g_per_cm3": 5.37, "volume_Å3_per_atom": 21.85, "magnetic_order": "none", "dimensions_of_bonding": 3, "is_polar": true, "nearest_neighbours_Å": {"Sr–F": 2.6, "Ba–N": 2.64}, "neighbours": {"Ba1": "3 N (1 at 2.64 and 2 at 2.69 Å) and 3 F (2 at 3.11 and 1 at 3.27 Å) [BaN₃F₃ octahedron, uneven bonds, angles 78 to 94°]", "Ba2 and Ba3": "3 N at 2.73 to 2.77 Å and 3 F at 2.88 to 2.91 Å [BaN₃F₃ octahedron, angles 76 to 97°]", "Sr": "3 F (1 at 2.60 and 2 at 2.70 Å) and 3 N (2 at 2.66 and 1 at 2.70 Å) [SrF₃N₃ octahedron, angles 84 to 95°]", "N1": "4 Ba (1 at 2.64, 2 at 2.73 and 1 at 2.77 Å) and 2 Sr at 2.66 Å", "N2": "5 Ba (2 at 2.69 and 3 at 2.74 Å) and 1 Sr at 2.70 Å", "F1": "2 Sr at 2.70 Å and 4 Ba (1 at 2.88, 1 at 2.91 and 2 at 3.11 Å)", "F2": "1 Sr at 2.60 Å and 5 Ba (4 at 2.89 and 1 at 3.27 Å)"}, "shortest_distances_of_other_pairs_Å": {"Ba–Sr": 3.66, "Ba–Ba": 3.77, "Sr–Sr": 3.92}, "lowest_mixture_of_other_formulas": [{"formula": "Ba2NF", "space_group": "R-3m", "share_of_atoms": 0.75, "formation_energy_eV_per_atom": -1.965, "structure_is_from": "the Materials Project"}, {"formula": "Sr2NF", "space_group": "R-3m", "share_of_atoms": 0.25, "formation_energy_eV_per_atom": -2.072, "structure_is_by_analogy": true}], "energy_above_that_mixture_meV_per_atom": 3}, "notes_on_the_results": {"notes": ["Through their 3 N and 3 F, Ba1 and Ba3 each share edges with 9 Ba and 3 Sr, and corners with 3 Ba (Ba–N/F–Ba 167 to 180°) and 3 Sr. Through its 3 N and 3 F, Ba2 shares edges with 8 Ba and 4 Sr, and corners with 6 Ba (Ba–N/F–Ba 167 to 180°). Through its 3 N and 3 F, Sr shares edges with 10 Ba and 2 Sr, and corners with 6 Ba.", "No moments survive from a start with parallel spins.", "The band gap is direct, at the zone-boundary point k = (1, 0, 0). The valence bands are as high at a point near k = (1, 0.11, 0), to within 0.01 eV. Here k is in the reciprocal axes of the conventional cell."]}, "run_times": {"relaxation_and_ground_state": ["The learned potential PET-MAD, first guess at the structure, which DFT may not use (8 atoms): 16 s on 4 vCPUs (AMD EPYC).", "r²SCAN single point, 2 runs (8 atoms): 10 s (60 k-points, spin-polarised) and 35 s (240 k-points) on 4 vCPUs (AMD EPYC).", "r²SCAN relaxation (8 atoms, 60 k-points, 6 steps): 9 s on 4 vCPUs (Intel Xeon 6975P-C).", "r²SCAN single point with band energies, 2 runs (8 atoms, 60 k-points): 13 s (bands at 30 k-points) and 17 s (bands at 113 k-points) on 4 vCPUs (Intel Xeon).", "Together these used 6.7 vCPU-minutes."]}}